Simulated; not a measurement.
{"formula": "K2Al(SO4)F3", "space_group": "Pbcn", "property": "electric field gradients and quadrupole couplings", "method": {"name": "r²SCAN", "program": "dft", "known_error": "In our tests on 74 crystals, 83 quadrupole couplings of various elements lay typically 10% from the measured ones, and within 25% four times in five, though small ones can be far off."}, "notes": ["The gradients are for atoms at rest. Vzz is the tensor's principal value of largest size. A coupling is the size of eQVzz/h, for the isotope's tabulated quadrupole moment Q (Stone, IAEA, INDC(NDS)-0833, 2021). A site's number counts its element's sites in the structure's order.", "The remaining notes are on the crystal's structure and ground state.", "The gap in r²SCAN is typically 20 to 30% too narrow, by our tests."], "caution": "Some of these results are doubtful; see the notes after them.", "structure": {"cell": {"a": 10.84, "b": 8.343, "c": 6.842}, "sites": [["K", "8d", 0.1971, 0.3214, 0.1989], ["Al", "4a", 0, 0, 0], ["S", "4c", 0, 0.69, 0.25], ["O", "8d", 0.0538, 0.2033, 0.5938], ["O", "8d", 0.1004, 0.405, 0.8309], ["F", "4c", 0, 0.0852, 0.25], ["F", "8d", 0.1565, 0.0543, 0.9764]], "relaxed_in": "r²SCAN", "starting_structure": "a measured one from the Crystallography Open Database"}, "values": {"sites": {"K": {"Vzz_1e21_V_per_m2": -1.68, "asymmetry": 0.89, "isotope": "39K", "quadrupole_coupling_size_MHz": 2.44, "highest_NQR_line_MHz": 1.37}, "Al": {"Vzz_1e21_V_per_m2": -2.49, "asymmetry": 0.46, "Vzz_axis": "towards a neighbouring F", "isotope": "27Al", "quadrupole_coupling_size_MHz": 8.81, "highest_NQR_line_MHz": 2.55}, "S": {"Vzz_1e21_V_per_m2": 3.64, "asymmetry": 0.92, "isotope": "33S", "quadrupole_coupling_size_MHz": 6.11, "highest_NQR_line_MHz": 3.46}, "O1": {"Vzz_1e21_V_per_m2": 14.4, "asymmetry": 0.22, "isotope": "17O", "quadrupole_coupling_size_MHz": 8.89, "highest_NQR_line_MHz": 2.64}, "O2": {"Vzz_1e21_V_per_m2": 12.9, "asymmetry": 0.01, "isotope": "17O", "quadrupole_coupling_size_MHz": 7.98, "highest_NQR_line_MHz": 2.4}, "F1": {"Vzz_1e21_V_per_m2": 8.73, "asymmetry": 0.52}, "F2": {"Vzz_1e21_V_per_m2": 6.52, "asymmetry": 0.02}}}, "ground_state": {"method": "r²SCAN", "program": "dft", "energy_above_hull_meV_per_atom": 0, "magnetic_order": "none"}, "notes_on_the_results": {"notes": ["By Löwdin's projections, Al's p orbital along the axis of Vzz holds 0.37 electrons, and the two across it 0.40 each on average. These counts move charge from anions to cations, so they compare only between sites with like neighbours, and to about 0.03 electron. In our tests an imbalance of under 0.2 electron followed the gradient poorly.", "Where the asymmetry is near 1, Vzz's sign and axis say little."]}, "run_times": {"this_property": ["r²SCAN single point with electric field gradients (44 atoms, 72 k-points): 13 s on 16 vCPUs (AMD EPYC).", "r²SCAN single point (44 atoms, 72 k-points): 19 s on 16 vCPUs (AMD EPYC).", "Together these used 8.5 vCPU-minutes."]}}